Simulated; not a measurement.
{"formula": "ScMg2Au6", "space_group": "C2/c", "property": "plasma frequency and Fermi velocity", "method": {"name": "r²SCAN", "program": "The DFT code and BoltzTraP2 26.3.1", "known_error": "In our tests on 28 metals, its plasma frequencies missed the measured ones by 13% in the median and were mostly too high, most of all in the magnets Fe and FeSn, at 1.7 and 2.6 times the measured."}, "notes": ["The sums over the Fermi surface are at 300 K, without spin–orbit coupling. The plasma frequency is Drude's, unscreened. All electrons are taken to have one mean free path λ, which isn't calculated. Correlations that make electrons heavier are left out."], "caution": "Some of these results are doubtful; see the notes after them.", "values": {"plasma_frequency_eV": 4.08, "rms_fermi_velocity_1e5_m_per_s": 5.6, "resistivity_times_mean_free_path_1e-16_ohm_m2": 18.0, "lowest_plasma_frequency_eV": 3.61, "highest_plasma_frequency_eV": 4.37, "resistivity_times_mean_free_path_along_best_axis_1e-16_ohm_m2": 15.2, "resistivity_times_mean_free_path_along_worst_axis_1e-16_ohm_m2": 22.8}, "structure": {"cell": {"a": 13.32, "b": 9.842, "c": 4.987, "beta": 99.87}, "sites": [["Sc", "4e", 0, 0.1302, 0.25], ["Mg", "8f", 0.169, 0.3744, 0.0843], ["Au", "8f", 0.0583, 0.3789, 0.5276], ["Au", "8f", 0.1098, 0.122, 0.8053], ["Au", "8f", 0.2225, 0.1285, 0.3542]], "relaxed_in": "r²SCAN", "starting_structure": "a calculated one from the Alexandria database"}, "ground_state": {"method": "r²SCAN", "program": "dft", "energy_above_hull_meV_per_atom": 59, "magnetic_order": "none"}, "notes_on_the_results": {"notes": ["The plasma frequency is 4.37 eV at 3° from the normal to the bc plane, 4.21 at 3° from c and 3.61 along b, with a root mean square of 4.08. On their own k-mesh, these sums have 0.36 states per eV and atom at the Fermi level.", "The resistivity times λ is 15.2 × 10⁻¹⁶ Ω m² at 6° from the normal to the bc plane, 17.5 at 6° from c and 22.8 along b, with a harmonic mean of 18.0.", "A check of the slopes at some points suggests that the interpolation makes the plasma frequency about 4% too low."]}, "run_times": {"this_property": ["r²SCAN single point with band energies, 32 runs (18 atoms, 147 k-points): from 31 s (bands at 76 k-points) to 5.0 min (bands at 667 k-points) on 16 vCPUs, summing to 62 min.", "BoltzTraP2, band interpolation and Boltzmann transport, 4 runs (18 atoms, 7 bands): from 2 s (76 irreducible k-points) to 11 s (1,376 irreducible k-points) on 4 vCPUs, summing to 24 s.", "BoltzTraP2, band interpolation and Boltzmann transport, 2 runs (18 atoms, 7 bands): 38 s (3,872 irreducible k-points) and 4.7 min (10,682 irreducible k-points) on 32 vCPUs.", "Together these used 20 vCPU-hours."]}}